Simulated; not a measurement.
{"formula": "C16H11BrCl2O2", "space_group": "P-1", "property": "refractive index and optical absorption", "method": {"name": "r²SCAN+rVV10 by independent particles, moved to HSE06's gap, without excitons, local fields, phonons or spin–orbit coupling", "program": "dft", "known_error": "In our tests on three crystals of molecules or rare-gas atoms the refractive index was 6 to 9% too high, partly because their relaxed cells are denser than the measured ones."}, "notes": ["Local fields, which are strong in a molecule or a molecular ion, would lower the index most along its bonds, and can halve the birefringence, though they hardly changed a carbonate's.", "The onsets rest on HSE06's gap, which is too narrow in such crystals, and leave out excitons, which lower a real edge and so take back much of that error, or reverse it. In our two tests, that gap lay 0.3 and 0.4 eV above the measured edge of absorption.", "Coordinates of k are in the reciprocal axes of the conventional cell.", "The remaining notes are on the crystal's structure and ground state.", "In a crystal of molecules, the gap in r²SCAN+rVV10 was typically 35 to 45% narrower than by G₀W₀ in our tests."], "structure": {"cell": {"a": 7.382, "b": 7.815, "c": 12.91, "alpha": 83.46, "beta": 88.15, "gamma": 78.24}, "sites": [["C", "2i", 0.0629, 0.0154, 0.2541], ["C", "2i", 0.0731, 0.312, 0.1609], ["C", "2i", 0.097, 0.8863, 0.3379], ["C", "2i", 0.111, 0.1792, 0.2549], ["C", "2i", 0.1337, 0.2573, 0.0586], ["C", "2i", 0.1859, 0.921, 0.4239], ["C", "2i", 0.1906, 0.2113, 0.3456], ["C", "2i", 0.237, 0.0978, 0.0456], ["C", "2i", 0.2321, 0.083, 0.4298], ["C", "2i", 0.2909, 0.0282, 0.9473], ["C", "2i", 0.306, 0.14, 0.8553], ["C", "2i", 0.3292, 0.846, 0.942], ["C", "2i", 0.3593, 0.3516, 0.6704], ["C", "2i", 0.3593, 0.07, 0.7622], ["C", "2i", 0.3788, 0.7763, 0.8485], ["C", "2i", 0.3948, 0.8878, 0.7592], ["H", "2i", -0.0033, 0.9886, 0.1859], ["H", "2i", 0.0579, 0.7606, 0.3356], ["H", "2i", 0.0847, 0.3529, -0.0075], ["H", "2i", 0.2195, 0.4132, 0.6936], ["H", "2i", 0.2753, 0.2806, 0.859], ["H", "2i", 0.2828, 0.0074, 0.1141], ["H", "2i", 0.2987, 0.1087, 0.4983], ["H", "2i", 0.3889, 0.4009, 0.5907], ["H", "2i", 0.4042, 0.6354, 0.8459], ["H", "2i", 0.46, 0.3798, 0.7232], ["H", "2i", 0.4325, 0.8363, 0.6856], ["O", "2i", 0.0116, 0.5376, 0.8303], ["O", "2i", 0.3784, 0.1663, 0.6699], ["Br", "2i", 0.301, 0.6859, 0.0611], ["Cl", "2i", 0.2428, 0.757, 0.5263], ["Cl", "2i", 0.2514, 0.4119, 0.3559]], "relaxed_in": "r²SCAN+rVV10", "starting_structure": "a measured one from the Crystallography Open Database"}, "values": {"refractive_index_at_long_wavelengths": 1.87, "electronic_permittivity": 3.48, "refractive_index_at_589_nm": 1.96, "refractive_index_at_589_nm_by_polarisation": {"at 6° from a": 1.65, "at 33° from c": 2.05, "at 30° from b": 2.15}, "birefringence_at_long_wavelengths": 0.384, "birefringence_at_589_nm": 0.499, "abbe_number": 10, "onset_of_direct_absorption_at_1_per_μm_eV": 3.03, "onset_above_band_gap_eV": 0.06, "onset_of_direct_absorption_at_10_per_μm_eV": 3.19, "direct_absorption_at_589_nm_per_μm": 0, "efficiency_of_an_ideal_solar_cell_0.5_μm_thick_by_direct_absorption_percent": 4.2}, "ground_state": {"method": "r²SCAN+rVV10", "program": "dft", "energy_above_hull_meV_per_atom": 262, "magnetic_order": "none"}, "notes_on_the_results": {"notes": ["Every transition is moved up by 0.77 eV, which makes the least direct gap 3.00 eV, as in HSE06. The band gap in HSE06 is 2.96 eV, and without phonons nothing is absorbed between the two.", "The transition across r²SCAN+rVV10's least direct gap, at the zone-boundary point k = (0.5, 0, 0), is forbidden or nearly so: its Kane energy 2|p|²/m is under 0.01 eV. The first transition at that point whose mean Kane energy is 1 eV or more lies 1.01 eV higher.", "Some polarisation reaches 1 per μm at 3.01 eV, and each has done so by 3.61 eV. But they don't all reach it at once until 4.15 eV.", "Up to 10 eV, the mean ε₂, smoothed by 0.1 eV, has peaks of 2.2 at 3.3 eV, 3.8 at 4.1 eV, 5.1 at 5.6 eV and 2.1 at 9.4 eV.", "Sunlight (AM1.5G) offers 2.1 mA/cm² above the band gap of 2.96 eV, of which a film 500 nm thick on a mirror, with no reflection at its front, absorbs 1.7. With only the radiative loss of a perfect absorber with that gap, a film's efficiency would be 4.2%.", "The remaining notes are on the crystal's structure and ground state.", "Its volume ends 7% smaller than in the measured structure from which it began. The calculation leaves out thermal and zero-point expansion."]}, "run_times": {"this_property": ["HSE06 single point with band energies (64 atoms, 12 k-points, bands at 6 k-points): 40 s on 32 vCPUs (Intel Xeon).", "r²SCAN+rVV10 single point with independent-particle optics (64 atoms, 24 k-points, 275 bands, k·p interpolation between the k-points): 38 s on 16 vCPUs (AMD EPYC).", "r²SCAN+rVV10 single point with independent-particle optics (64 atoms, 24 k-points, 1 k-point for the optics, 85 empty bands): 32 s on 16 vCPUs (AMD EPYC).", "Together these used 40 vCPU-minutes."]}}